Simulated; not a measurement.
{"formula": "BeTe", "space_group": "F-43m", "property": "relaxed structure and ground state", "method": {"name": "PBEsol", "program": "VASP 6.6.1", "in_general": "The crystal is relaxed with density functional theory in VASP, a plane-wave PAW code, using PBEsol, a GGA functional, with spin. DFT starts from a learned potential's guess (PET-MAD or PET-OMat) where that lies near the starting structure, and from the starting structure too where the guess goes far. A few collinear magnetic orders are tried wherever a moment survives, and the relaxation keeps the starting symmetry unless such an order lowers it. All this is at 0 K, for perfectly ordered crystals, without zero-point energy, spin–orbit coupling, a Hubbard U or long-range dispersion forces. VASP gives the energies, forces and stresses, and our own optimiser moves the atoms and the cell, with the stress corrected for the finite cutoff.", "caveats": ["Spin–orbit coupling, which is left out, may narrow this gap. In our tests on 257 tellurides, pooled over methods from PBE and r²SCAN to hybrids and G₀W₀, it took 0.2 eV off the gap in the median, and up to 0.6."]}, "values": {"volume_Å3_per_atom": 22.22, "density_g_per_cm3": 5.1, "formation_energy_eV_per_atom": -0.346, "band_gap_eV": 1.84, "least_direct_gap_eV": 3.59, "magnetic_order": "none"}, "structure": {"cell": {"a": 5.623}, "sites": [["Be", "4a", 0, 0, 0], ["Te", "4c", 0.25, 0.25, 0.25]], "relaxed_in": "PBEsol", "starting_structure": "a calculated one from the Materials Project", "before_relaxation": {"space_group": "F-43m", "cell": {"a": 5.663}, "sites": [["Be", "4a", 0, 0, 0], ["Te", "4c", 0.25, 0.25, 0.25]]}}, "notes_on_the_results": {"notes": ["Relaxed BeTe: space group F-43m, 2 atoms in the primitive cell, 22.22 Å³ per atom, 5.10 g/cm³", "Neighbours: Be has 4 Te at 2.43 Å [BeTe₄ tetrahedron]. Te has 4 Be at 2.43 Å. The shortest Be–Be distance is 3.98 Å.", "Formation energy: −0.346 eV per atom, from hcp Be (space group P6_3/mmc) and trigonal Te (space group P3_121).", "Magnetism: no moments survive from a start with parallel spins.", "Band gap (PBEsol): 1.84 eV, indirect, from Γ to X. The least direct gap is 3.59 eV, at Γ. Spin–orbit coupling, which is left out, may narrow this gap. In our tests on 257 tellurides, pooled over methods from PBE and r²SCAN to hybrids and G₀W₀, it took 0.2 eV off the gap in the median, and up to 0.6."]}, "run_times": {"this_calculation": ["VASP, PBEsol single point, 2 runs (2 atoms): 4 s (432 k-points) and 5 s (5×5×5 k-mesh, spin-polarised, light settings) on 16 vCPUs.", "The learned potential PET-OMat, finite-difference Hessian to precondition DFT's relaxation (2 atoms): 8 s on 4 vCPUs (AMD EPYC).", "VASP, PBEsol relaxation (2 atoms, 5×5×5 k-mesh, 2 steps): 4 s on 16 vCPUs (AMD EPYC).", "VASP, PBEsol single point with band energies (2 atoms, 6×6×6 k-mesh, bands at 79 k-points): 8 s on 16 vCPUs (AMD EPYC).", "Together these used 6.1 vCPU-minutes."]}}